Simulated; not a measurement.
{"formula": "CsCeI4", "space_group": "C2/c", "property": "orbital make-up of the electronic states", "method": {"name": "r²SCAN+U (U = 1 eV on Ce), with Löwdin's projections of the states", "program": "dft", "known_error": "We haven't tested it with a U on an f shell, and without a U another choice of orbitals often changes a share by 10 to 60% of itself, and typically moves a centre by 0.1 eV, or by 0.3 for an early metal's d and 0.7 for a metal's p."}, "notes": ["The DFT code projects the states on free atoms' orbitals, made orthogonal by Löwdin's method, and our own script averages over energy, so counts and shares are approximate.", "A shell's centre is the mean energy of the middle 80% of its filled states, over all its element's atoms, and its marks are the means around their 10% and 90% points. Its count includes its share of the bonds, so a formally empty shell has one too.", "Energies are from the valence-band top, and states are counted down to −12 eV, or −17 for Cs 5p, Ce 5d and I 5p. A shell may have gaps between its marks, so its centre is a mean and needn't be a level. Weight in a distant band can pull a mark far out, and the centre too.", "The U lowers the filled states of the shell that it acts on and raises the empty ones, so these figures depend on its size.", "The shares of the highest filled and the lowest empty state are means over any states that are degenerate with them. Those within 0.3 eV can differ, since a flatter band nearby can outweigh that state.", "The rest of the states lies in shells that aren't named, such as most elements' outer s, or in no orbital, as between the atoms. Most metals' empty p shells aren't projected on, so their neighbours' counts and shares take in part of that weight.", "The empty d shell of Cs isn't projected on, so the other atoms' shares take in part of that weight.", "The d shell of Ce is wide enough to take in part of the neighbours' states, so its weight in the filled states can be too high.", "These states are calculated without spin–orbit coupling, which would split Ce 4f, Cs 5p and I 5p.", "The remaining notes are on the crystal's structure and ground state.", "In our tests on UO₂, CeO₂ and CeF₃, the gap in r²SCAN+U was about 1 to 3 eV too narrow (against the measured gaps in Chen and Kaltsoyannis, J. Phys. Chem. C 126, 11426, 2022; Lukens et al., Chemical Science, 2023; and Itoh et al., Journal of Luminescence, 2009).", "r²SCAN+U can choose the wrong magnetic order, or give one to a crystal that really has none."], "caution": "The crystal's structure or ground state is in some doubt; see the notes after the results.", "structure": {"cell": {"a": 9.863, "b": 15.83, "c": 7.756, "beta": 104.54}, "sites": [["Cs", "4e", 0, 0.1359, 0.25], ["Ce", "4e", 0, 0.4964, 0.25], ["I", "8f", 0.1015, 0.3435, 0.5357], ["I", "8f", 0.236, 0.0645, 0.9149]], "relaxed_in": "r²SCAN+U (U = 1 eV on Ce)", "starting_structure": "a calculated one from the Alexandria database"}, "values": {"filled_shells": {"Cs 5p": {"electrons_per_atom": 6.0, "centre_eV": -7.6, "lower_mark_eV": -7.6, "upper_mark_eV": -7.5}, "Ce 5d": {"electrons_per_atom": 1.7, "centre_eV": null, "lower_mark_eV": null, "upper_mark_eV": -1.1}, "Ce 4f": {"electrons_per_atom": 1.2, "centre_eV": -0.46, "lower_mark_eV": -1.3, "upper_mark_eV": -0.2}, "I 5p": {"electrons_per_atom": 5.4, "centre_eV": -1.48, "lower_mark_eV": -2.6, "upper_mark_eV": -0.4}}, "shares_within_0.3_eV_of_the_valence_band_top_percent": {"I 5p": 80, "Ce 4f": 19, "Ce 5d": 1, "the rest": 1}, "shares_within_0.3_eV_of_the_conduction_band_bottom_percent": {"Ce 4f": 82, "Ce 5d": 15, "I 5p": 3, "the rest": 1}, "shares_of_the_highest_filled_state_percent": {"I 5p": 99, "the rest": 1}, "shares_of_the_lowest_empty_state_percent": {"Ce 5d": 86, "I 5p": 10, "Ce 4f": 1, "the rest": 3}, "other_spins_edge_below_the_valence_band_top_eV": 0.01, "other_spins_edge_above_the_conduction_band_bottom_eV": 0.32, "top_and_bottom_have_opposite_spins": false}, "ground_state": {"method": "r²SCAN+U", "program": "dft", "energy_above_hull_meV_per_atom": 58, "magnetic_order": "ferromagnetic", "kind_of_order_is_decided_in_this_method": false}, "notes_on_the_results": {"notes": ["Part of Ce 5d lies far down, among the s bands, which pull its lower mark down to −9.8 eV, and can pull its centre too, which comes out at −2.60 eV, so neither is given as a value.", "The highest energy at which Cs 5p holds most of the states is −7.53 eV, and the next band begins 4.25 eV above that.", "The remaining notes are on the crystal's structure and ground state.", "The magnetic order is undecided, since the lowest states are too close to rank with confidence.", "The electrons with a U may settle in several states, and this is the lowest that a search found in this cell."]}, "run_times": {"this_property": ["r²SCAN+U single point with density of states (12 atoms, 36 k-points, 392-point k-mesh for the density of states, spin-polarised): 2.9 min on 16 vCPUs (Intel Xeon)."]}}